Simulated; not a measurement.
{"formula": "C15H8F3NO2", "space_group": "Cc", "property": "Bader charges", "method": {"name": "r²SCAN+rVV10, with Bader's analysis of the density", "program": "our DFT code", "known_error": "In our tests on over 100 crystals, our DFT code's and VASP's mean charges of an element differed by 0.01 e in the median, and by about 0.3 e at most, in perchlorates, where our DFT code's match a calculation with all the electrons."}, "notes": ["Sites are numbered by element in the order of the structure's list, and are given only where an element's atoms differ by 0.05 e or more.", "A Bader charge is not an oxidation state: in a salt it's usually smaller, and in an alloy it also counts how the atoms share the space.", "Our own script averages the atoms' charges, and gives any maximum of the density on a bond between two like atoms of a non-metal or metalloid to those atoms.", "The remaining notes are on the crystal's structure and ground state.", "In a crystal of molecules, the gap in r²SCAN+rVV10 was typically 35 to 45% narrower than by G₀W₀ in our tests."], "values": {"mean_charges_e": {"C": 0.33, "H": 0.09, "O": -1.2, "N": -1.29, "F": -0.68}, "charges_of_unlike_sites_e": {"C1": -0.01, "C2": -0.02, "C3": -0.03, "C4": -0.03, "C5": 1.81, "C6": -0.02, "C7": -0.03, "C8": -0.02, "C9": 0.01, "C10": 0.01, "C11": 0.39, "C12": 1.51, "C13": 1.5, "C14": -0.04, "C15": -0.04, "H1": 0.09, "H2": 0.08, "H3": 0.08, "H4": 0.08, "H5": 0.07, "H6": 0.11, "H7": 0.13, "H8": 0.09}, "mean_basin_volumes_Å3": {"C": 9.7, "H": 6.3, "O": 16.7, "N": 10.1, "F": 15.7}}, "structure": {"cell": {"a": 27.087, "b": 5.589, "c": 7.75, "beta": 95.44}, "sites": [["C", "4a", 0, 0.0156, 0], ["C", "4a", 0.0035, 0.4574, 0.8216], ["C", "4a", 0.0452, 0.1192, 0.9692], ["C", "4a", 0.047, 0.3369, 0.8816], ["C", "4a", 0.1674, 0.1918, 0.3124], ["C", "4a", 0.2226, 0.2057, 0.3243], ["C", "4a", 0.2457, 0.4088, 0.2655], ["C", "4a", 0.2505, 0.0168, 0.3991], ["C", "4a", 0.2971, 0.4224, 0.2805], ["C", "4a", 0.3018, 0.0292, 0.4144], ["C", "4a", 0.3247, 0.232, 0.3547], ["C", "4a", 0.4048, 0.4272, 0.4538], ["C", "4a", 0.4073, 0.0672, 0.3049], ["C", "4a", 0.4573, 0.3639, 0.4401], ["C", "4a", 0.4589, 0.1473, 0.3528], ["H", "4a", 0.0046, 0.3744, 0.2525], ["H", "4a", 0.0795, 0.0296, 0.0141], ["H", "4a", 0.0826, 0.4126, 0.8596], ["H", "4a", 0.2237, 0.4464, 0.7053], ["H", "4a", 0.2323, 0.1398, 0.9456], ["H", "4a", 0.316, 0.4237, 0.7327], ["H", "4a", 0.3242, 0.1158, 0.972], ["H", "4a", 0.4984, 0.3472, 0.0681], ["O", "4a", 0.3878, 0.4025, 0.0242], ["O", "4a", 0.3927, 0.109, 0.7253], ["N", "4a", 0.3769, 0.243, 0.3693], ["F", "4a", 0.1456, 0.3174, 0.1775], ["F", "4a", 0.1489, 0.2805, 0.4562], ["F", "4a", 0.1506, 0.0351, 0.7952]], "relaxed_in": "r²SCAN+rVV10", "starting_structure": "a measured one from the Crystallography Open Database"}, "ground_state": {"method": "r²SCAN+rVV10", "program": "our DFT code", "energy_above_hull_meV_per_atom": 269, "magnetic_order": "none"}, "notes_on_the_results": {"notes": ["The remaining notes are on the crystal's structure and ground state.", "Its volume ends 5% smaller than in the measured structure from which it began. The calculation leaves out thermal and zero-point expansion."]}, "run_times": {"this_property": ["Our DFT code, r²SCAN+rVV10 single point with Bader charges (58 atoms, 80 k-points): 62 s on 16 vCPUs (AMD EPYC)."]}}